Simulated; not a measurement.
{"formula": "Sr4NiO6", "space_group": "R-3c", "property": "band gap", "method": {"name": "HSE06, without phonons or spin–orbit coupling, but for the values that name the coupling", "program": "dft", "known_error": "In our tests on eight compounds of Cr, Fe, Co or Ni without moments, HSE06's gap was always wider than the measured one, by 0.5 to 2.3 eV, about as much as it lay above plain r²SCAN's."}, "notes": ["If this gap lies between the filled and the empty d levels of Ni, HSE06 may overstate it, since in pyrite it sets such levels over 1 eV farther apart than GW does (Zhang and Jiang, 2021, Front. Chem. 9, 747972)."], "values": {"band_gap_eV": 2.89, "gap_type": "direct", "valence_top_at": "Γ", "conduction_bottom_at": "Γ", "least_direct_gap_eV": 2.89, "band_gap_with_spin_orbit_eV": 2.89}, "structure": {"cell": {"a": 9.574, "c": 11.827}, "sites": [["Sr", "6a", 0, 0, 0.25], ["Sr", "18e", 0.3717, 0, 0.25], ["Ni", "6b", 0, 0, 0], ["O", "36f", 0.0244, 0.1775, 0.4051]], "relaxed_in": "r²SCAN+U (U = 2.4 eV on Ni)", "starting_structure": "a guess, made by putting other elements into another crystal's structure, and relaxing or resizing it with learned potentials"}, "ground_state": {"method": "r²SCAN+U", "program": "dft", "energy_above_hull_meV_per_atom": 18, "band_gap_eV": 1.77, "magnetic_order": "none"}, "notes_on_the_results": {"notes": ["Spin–orbit coupling doesn't change the gap in r²SCAN on this structure, and so is taken not to change HSE06's."]}, "run_times": {"this_property": ["HSE06 single point with band energies (22 atoms, 32 k-points, bands at 1 k-point): 29 s on 16 vCPUs (AMD EPYC).", "r²SCAN single point, 2 runs (22 atoms): 6 s (32 k-points) and 16 s (128 k-points) on 4 vCPUs (AMD EPYC).", "r²SCAN single point with band energies (22 atoms, 32 k-points, bands at 42 k-points): 10 s on 16 vCPUs (AMD EPYC).", "r²SCAN single point with band energies, 2 runs (22 atoms, 32 k-points): 12 s (bands at 4 k-points) and 16 s (bands at 12 k-points) on 4 vCPUs (AMD EPYC).", "r²SCAN+SOC single point with band energies (22 atoms, 32 k-points, with a search for the band edges over many further k-points): 18 s on 16 vCPUs (AMD EPYC).", "Together these used 19 vCPU-minutes.", "Of these, the runs added for a hybrid functional (methods run: HSE06) used 7.7 vCPU-minutes.", "Of these, the runs added for a study of the band edges with spin–orbit coupling (methods run: r²SCAN, r²SCAN+SOC) used 11 vCPU-minutes.", "A calculation may also rest on runs that weren't added for it."]}}